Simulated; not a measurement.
{"material": "amorphous La₀.₉Zr₀.₁O₁.₅₅ on GaN", "family": "amorphous insulators on GaN and silicon carbide", "design": {"channel": "GaN", "host": "La", "guest": "Zr", "share": 0.1, "nitrogen": 0}, "what": "one cell of amorphous La₀.₉Zr₀.₁O₁.₅₅", "formula": "La32Zr4O56", "method": "Quenched from the melt with the learned potential PET-MAD, which also gave the vibrations, and relaxed with its cell in r²SCAN (our DFT code). The gap with vibrations is from one snapshot, so its difference from the gap at rest is noisy. A gap is at Γ. It passes over one filled level for every 20 anions, and up to as many empty ones that are spread over fewer than ten atoms. The optical permittivity is from r²SCAN in VASP.", "check_against_measurements": {"summary": "Barriers for holes were compared with 18 photoemission values from three groups, mostly of simple oxides on GaN. A change of insulator within one group's values was 0.63 eV off, against 1.03 eV for predicting no change, but among the metal oxides alone it was hardly better than predicting no change. Barriers for electrons failed the same check (1.6 eV off, no better than no change), and oxynitrides, the interface's own dipole and the other properties are unchecked.", "properties": {"barrier for holes": {"bar": "missed, with an error in a change of 0.63 eV, where 0.5 was allowed and predicting no change gives 1.03", "least_change_taken_as_resolved": "0.65 eV"}}, "failed": {"barrier for electrons": "an error in a change of 1.63 eV, against a bar of 0.50 and 1.60 for predicting no change"}}, "known_limit": "Against 12 measured cases on GaN and SiC, ten of this method's conduction edges were within about 0.8 eV, as often high as low. MgO's was about 3 eV too low, and that of an oxide of Al and Ti 1.5 eV too high. So a change in the barrier for electrons between insulators was no better than predicting none.", "caveats": ["By our own rule, a cell is partly crystallised if its cations' strongest Bragg peak is over half a perfect crystal's. Glassy ones have 0.15 to 0.4 of it, and some lie between.", "The hybrid's gaps of these glasses can miss those of real films by about 2 eV either way. Silica's is 9.9 eV against a measured 8.9 (Afanas'ev and Stesmans, 2000), and MgO's barriers on GaN are 2.3 eV for holes and 0.1 for electrons, against a measured 1.2 and 2.8 (Supardan and colleagues, 2019)."], "quench_ps": 13.8, "partly_crystallised": true, "density_g_cm3": 6.389, "optical_permittivity_zz": 4.45, "gap_ev": {"r2scan": 4.103, "hse06": 5.111, "dielectric_dependent_pbe0": 5.634, "dielectric_dependent_pbe0_with_vibrations": 5.394}, "cations": {"La": {"anions_around": 6.844, "median_bond_angstrom": 2.487}, "Zr": {"anions_around": 6.0, "median_bond_angstrom": 2.127}}, "largest_force_left_ev_angstrom": 0.028, "structure_from_learned_potential": {"lattice_angstrom": [[11.45, 0.0, 0.0], [0.0, 11.45, 0.0], [0.0, 0.0, 11.45]], "sites_fractional": [["O", 0.3281, 0.9218, 0.4102], ["La", 0.6184, 0.5794, 0.3233], ["O", 0.1058, 0.9527, 0.2257], ["O", 0.6865, 0.3249, 0.3592], ["La", 0.1611, 0.3026, 0.8047], ["Zr", 0.4995, 0.8408, 0.4183], ["O", 0.3502, 0.2407, 0.8573], ["O", 0.964, 0.1735, 0.8221], ["La", 0.1291, 0.8513, 0.7432], ["Zr", 0.477, 0.8034, 0.1252], ["La", 0.3074, 0.0403, 0.909], ["La", 0.6734, 0.0598, 0.6594], ["O", 0.8358, 0.13, 0.5255], ["O", 0.0875, 0.5555, 0.4563], ["La", 0.3642, 0.5844, 0.5875], ["La", 0.6469, 0.0984, 0.3384], ["O", 0.7028, 0.1731, 0.1531], ["La", 0.15, 0.7917, 0.413], ["O", 0.5665, 0.5133, 0.5271], ["O", 0.5366, 0.3841, 0.9288], ["O", 0.4971, 0.4493, 0.2039], ["O", 0.6912, 0.8439, 0.7091], ["La", 0.015, 0.1032, 0.632], ["O", 0.775, 0.4369, 0.0183], ["O", 0.762, 0.4233, 0.7049], ["La", 0.2863, 0.6052, 0.8864], ["La", 0.3118, 0.5469, 0.2227], ["O", 0.2253, 0.3339, 0.2331], ["O", 0.349, 0.2839, 0.5815], ["Zr", 0.1095, 0.3366, 0.0993], ["O", 0.2436, 0.4471, 0.0206], ["La", 0.1346, 0.8078, 0.0857], ["La", 0.5017, 0.3003, 0.7465], ["O", 0.1104, 0.9453, 0.9378], ["La", 0.3171, 0.0459, 0.2419], ["O", 0.631, 0.7029, 0.1421], ["O", 0.0292, 0.9306, 0.4927], ["La", 0.1609, 0.349, 0.4508], ["O", 0.139, 0.6643, 0.2417], ["O", 0.8156, 0.9697, 0.3271], ["O", 0.0184, 0.3866, 0.9298], ["O", 0.4256, 0.1148, 0.0686], ["La", 0.8325, 0.8284, 0.8619], ["La", 0.8045, 0.3329, 0.5227], ["O", 0.9412, 0.3903, 0.374], ["O", 0.3015, 0.8138, 0.8451], ["O", 0.6691, 0.1762, 0.8307], ["O", 0.07, 0.6711, 0.8483], ["O", 0.8089, 0.5693, 0.2563], ["La", 0.3507, 0.0814, 0.5601], ["O", 0.4017, 0.6524, 0.054], ["La", 0.9345, 0.5684, 0.9845], ["La", 0.99, 0.0748, 0.334], ["O", 0.145, 0.1476, 0.4528], ["O", 0.8058, 0.9696, 0.0015], ["O", 0.439, 0.1553, 0.3585], ["O", 0.4392, 0.7101, 0.2981], ["O", 0.0362, 0.3373, 0.6262], ["O", 0.8681, 0.6616, 0.6098], ["La", 0.9829, 0.0817, 0.9988], ["La", 0.4836, 0.3391, 0.4245], ["O", 0.9299, 0.9258, 0.7149], ["O", 0.9416, 0.7392, 0.3586], ["La", 0.6018, 0.5621, 0.9874], ["La", 0.8426, 0.8405, 0.5166], ["La", 0.8177, 0.3156, 0.8583], ["La", 0.4039, 0.3124, 0.0573], ["O", 0.3207, 0.8923, 0.1075], ["La", 0.04, 0.5612, 0.6533], ["O", 0.1697, 0.1941, 0.0026], ["O", 0.9333, 0.756, 0.0635], ["O", 0.4679, 0.0368, 0.7386], ["La", 0.6249, 0.0673, 0.0057], ["O", 0.1867, 0.7138, 0.6039], ["O", 0.5668, 0.9858, 0.4981], ["La", 0.7996, 0.8029, 0.2094], ["O", 0.5451, 0.874, 0.9742], ["O", 0.0079, 0.4756, 0.1566], ["O", 0.6664, 0.7619, 0.4067], ["O", 0.9809, 0.2184, 0.1611], ["O", 0.4566, 0.7627, 0.5714], ["La", 0.8121, 0.3476, 0.1992], ["O", 0.2029, 0.0546, 0.7138], ["O", 0.757, 0.6386, 0.8732], ["La", 0.4909, 0.8302, 0.7714], ["O", 0.6047, 0.2321, 0.5759], ["O", 0.2337, 0.4869, 0.7285], ["Zr", 0.9821, 0.5668, 0.3132], ["O", 0.4829, 0.6116, 0.7862], ["O", 0.534, 0.9333, 0.246], ["La", 0.6816, 0.6096, 0.672], ["O", 0.329, 0.4822, 0.4174]]}, "structure_after_r2scan": {"lattice_angstrom": [[10.818, -0.113, -0.085], [-0.113, 12.121, 0.279], [-0.085, 0.279, 11.318]], "sites_fractional": [["O", 0.3225, 0.932, 0.3923], ["La", 0.6159, 0.5828, 0.3493], ["O", 0.0947, 0.971, 0.2012], ["O", 0.689, 0.2888, 0.3522], ["La", 0.1387, 0.3085, 0.8223], ["Zr", 0.4929, 0.8428, 0.3819], ["O", 0.3419, 0.2387, 0.8353], ["O", 0.9587, 0.1807, 0.8417], ["La", 0.0929, 0.8415, 0.7479], ["Zr", 0.4832, 0.8134, 0.0915], ["La", 0.3227, 0.0231, 0.883], ["La", 0.6636, 0.0487, 0.6978], ["O", 0.8249, 0.1263, 0.5316], ["O", 0.125, 0.5489, 0.4612], ["La", 0.335, 0.5567, 0.5664], ["La", 0.656, 0.0934, 0.3851], ["O", 0.7947, 0.2016, 0.081], ["La", 0.1635, 0.7871, 0.4339], ["O", 0.6102, 0.4665, 0.5381], ["O", 0.5561, 0.4071, 0.8825], ["O", 0.5226, 0.4576, 0.1804], ["O", 0.658, 0.7966, 0.7106], ["La", 0.0027, 0.0991, 0.6582], ["O", 0.7735, 0.4429, 0.0403], ["O", 0.8232, 0.4363, 0.7192], ["La", 0.2787, 0.6103, 0.866], ["La", 0.309, 0.5596, 0.2054], ["O", 0.2736, 0.3446, 0.2463], ["O", 0.3382, 0.3184, 0.5444], ["Zr", 0.1286, 0.3365, 0.1249], ["O", 0.257, 0.4465, 0.0168], ["La", 0.1358, 0.8207, 0.0793], ["La", 0.4907, 0.3092, 0.7116], ["O", 0.099, 0.9556, 0.9301], ["La", 0.3161, 0.0583, 0.2135], ["O", 0.6519, 0.7379, 0.0878], ["O", 0.0306, 0.9152, 0.5254], ["La", 0.1301, 0.3335, 0.4429], ["O", 0.1479, 0.6841, 0.2473], ["O", 0.8127, 0.9669, 0.3413], ["O", 0.0111, 0.373, 0.9758], ["O", 0.4439, 0.136, 0.0683], ["La", 0.7681, 0.8243, 0.9006], ["La", 0.7915, 0.3305, 0.544], ["O", 0.9179, 0.4314, 0.4123], ["O", 0.2899, 0.8166, 0.8367], ["O", 0.6464, 0.1729, 0.8431], ["O", 0.0661, 0.6537, 0.8519], ["O", 0.8125, 0.5797, 0.2465], ["La", 0.342, 0.0857, 0.5435], ["O", 0.3978, 0.6696, 0.0352], ["La", 0.9402, 0.57, 0.0025], ["La", 0.0001, 0.0532, 0.3568], ["O", 0.1446, 0.1432, 0.473], ["O", 0.8156, 0.9578, 0.049], ["O", 0.4401, 0.1461, 0.355], ["O", 0.4523, 0.726, 0.2569], ["O", 0.0275, 0.3059, 0.6219], ["O", 0.8618, 0.6698, 0.6198], ["La", 0.9844, 0.0859, 0.0266], ["La", 0.4705, 0.3348, 0.375], ["O", 0.8683, 0.9395, 0.7338], ["O", 0.9495, 0.7378, 0.3744], ["La", 0.6039, 0.5569, 0.0165], ["La", 0.8156, 0.8392, 0.5369], ["La", 0.7951, 0.3138, 0.8949], ["La", 0.4163, 0.3162, 0.0222], ["O", 0.3293, 0.9137, 0.0812], ["La", 0.016, 0.549, 0.6536], ["O", 0.1849, 0.2011, 0.042], ["O", 0.9334, 0.751, 0.0602], ["O", 0.4523, 0.0137, 0.7173], ["La", 0.6406, 0.0672, 0.0438], ["O", 0.1814, 0.7089, 0.6262], ["O", 0.5749, 0.9477, 0.507], ["La", 0.8071, 0.8109, 0.2168], ["O", 0.5593, 0.9098, 0.9452], ["O", 0.0465, 0.4813, 0.1906], ["O", 0.6648, 0.7578, 0.3956], ["O", 0.0192, 0.2437, 0.2466], ["O", 0.4097, 0.7376, 0.5034], ["La", 0.8302, 0.3544, 0.2157], ["O", 0.1987, 0.028, 0.704], ["O", 0.7613, 0.6318, 0.8885], ["La", 0.4508, 0.8155, 0.6921], ["O", 0.5824, 0.1981, 0.5769], ["O", 0.2098, 0.4748, 0.7315], ["Zr", 0.9885, 0.5823, 0.3241], ["O", 0.4528, 0.6173, 0.7375], ["O", 0.5481, 0.9375, 0.2227], ["La", 0.6804, 0.5893, 0.7012], ["O", 0.4022, 0.5205, 0.3828]]}, "run_times": ["r²SCAN and HSE06 on the channel's crystal in our DFT code (4 atoms): 11 s on 16 vCPUs (Intel Xeon).", "melt, quench and vibrations of the glass with PET-MAD, 6 runs (92 atoms): 1,346 to 2,226 s each on 4 vCPUs (AMD EPYC).", "r²SCAN relaxation of the glass in our DFT code, 6 runs (92 atoms): 296 to 988 s each on 16 vCPUs (AMD EPYC, Intel Xeon).", "levels of the glass in our DFT code, once with HSE06 and twice with dielectric-dependent PBE0, 6 runs (92 atoms): 270 to 587 s each on 16 vCPUs (AMD EPYC, Intel Xeon).", "melt and quench of the insulator on the channel with PET-MAD, 10 runs (274 atoms): 1,052 to 1,967 s each on 16 vCPUs (AMD EPYC).", "r²SCAN relaxation of the stack in our DFT code, 10 runs (364 atoms): 692 to 1,546 s each on 16 vCPUs (AMD EPYC, Intel Xeon)."]}